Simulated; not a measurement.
{"kind": "a ferroelectric domain wall in a random alloy", "material": "Al₀.₉₁₇Mg₀.₀₄₂Zr₀.₀₄₂N", "phase": "wurtzite (P6₃mc), whose non-polar parent has flat hexagonal layers. That phase is assumed, and needn't be the stable one, nor switch in practice", "condition": "on its own relaxed lattice", "wall": "180° wall on (11-20), the armchair inversion boundary", "method": "Plane-wave PAW DFT at 0 K, with no applied field and no zero-point energy, in the DFT code, whose builds are named with the runs below. The main method is r²SCAN+rVV10, on whose forces the structures were relaxed. The periodic cell has 240 sites and two walls, and is 24 Å long. It holds one random arrangement (number 1), with the guests spread evenly over the planes, and its lattice is the single domain's, relaxed in the host's shape. The wall's energy is the mean of four walls, from two cells in which the domains have changed places, so that the alloy's local preference for either domain cancels. One wall was then put at four places, 1.6 Å apart, which climbing elastic bands join, with the wall held flat, so that all the rows of atoms in one plane reverse together. A wall that moves row by row meets lower barriers. The learned potential PET-MAD proposed starts and steps. It relaxed 6 shaken copies of each single domain, 11 of each place of the wall and several starting paths for each band, and DFT tried the lowest. A copy of a single domain in which a row had reversed wasn't counted, though in a rich alloy one can be lower. The values in r²SCAN, PBEsol, LDA and HSE06 are single points on the main method's structures, stretched as each one's lattice of the pure host is, which tend to agree better than separate relaxations would. In a rich alloy the pure host's stretch leaves the other methods under stress. The DFT code's energies are on a shifted 2×2×1 k-mesh, at a cutoff of 540 eV (510 in HSE06). Its search for lower electronic states was on for each of those points, which were closed shells, without spin.", "numerical_checks": "One arrangement in a small cell is only a sample. Along one series of AlScN the wall's energy strayed from a smooth trend by up to about 20%. Barriers hold only for the cell that is named, since in AlN eight lone defects' effects on one changed by 100% of their mean size, on average, in a cell of twice the area.", "series": ["The 180° wall on (11-20), the armchair inversion boundary, in AlN alloyed with Mg and Zr in the ratio 1:1, in arrangement 1, changing the share of its Al that is replaced", "The 180° wall on (11-20), the armchair inversion boundary, in AlN with about 8% of its Al replaced, in arrangement 1, changing the guests"], "lab_check": "No measured barrier or binding energy was found, nor any directly measured wall energy, so those are unchecked. The main method met five of six marks on walls' structure and gap, which were set beforehand. At GaN's (10-10) wall one domain's Ga layers lie 7.5 pm along c from the other's N layers, against a measured 8 ± 1 (7% less), and the wall expands by 4.7 pm, against 0 ± 4, which is the miss (1.7% of the planes' spacing; Labat et al., doi:10.1021/acsnano.5b03857). That plane is lower than (11-20), as is seen. The gap there is unchanged within 0.4%, where luminescence suggests a fall of 0.55% (arXiv:1607.04036). That met its mark only barely, so small changes of a gap shouldn't be trusted. In GaN with 31% Sc, the steps between facing columns are 2% larger for the metals, and 15% smaller for N, than those imaged in a film that its authors modelled at that share (arXiv:2312.08645).", "wall_energy_mJ_per_m2": {"r²SCAN+rVV10": 270, "r²SCAN": 257, "PBEsol": 265, "LDA": 279, "HSE06": 259}, "mean_barrier_of_the_three_steps_in_both_directions_mJ_per_m2": {"r²SCAN+rVV10": 286, "r²SCAN": 287, "PBEsol": 261, "LDA": 274, "HSE06": 283}, "agreement": "The methods agree on the sign of the wall's energy, and span 8% of the largest value. The methods agree on the sign of the mean barrier to one step of the wall, and span 9% of the largest value.", "frame": "The wall lies in the xy plane, with the domain A above it and B below, and a step moves it upwards, so that B grows. From the non-polar parent, A's cations are shifted against its anions towards +x, and B's towards −x, and at a 90° wall both towards +z as well. A row is a line of atoms along x.", "steps": [{"band": 1, "cations_in_the_rows_that_reverse": {"Al": 8}, "barrier_upwards_and_downwards_eV": {"r²SCAN+rVV10": [2.094, 2.175], "r²SCAN": [2.103, 2.186], "PBEsol": [1.917, 1.988], "LDA": [1.984, 2.057], "HSE06": [2.071, 2.147]}}, {"band": 2, "cations_in_the_rows_that_reverse": {"Al": 7, "Mg": 1}, "barrier_upwards_and_downwards_eV": {"r²SCAN+rVV10": [1.971, 1.991], "r²SCAN": [1.985, 2.003], "PBEsol": [1.803, 1.831], "LDA": [1.866, 1.893], "HSE06": [1.952, 1.974]}}, {"band": 3, "cations_in_the_rows_that_reverse": {"Al": 7, "Zr": 1}, "barrier_upwards_and_downwards_eV": {"r²SCAN+rVV10": [1.737, 1.661], "r²SCAN": [1.756, 1.67], "PBEsol": [1.598, 1.519], "LDA": [1.642, 1.578], "HSE06": [1.72, 1.638]}}], "in_r²SCAN+rVV10": {"lattice_Å": {"a": 3.136, "c": 4.998}, "shift_between_the_domains_as_a_share_of_the_pure_host's": 0.994, "wall's_area_in_the_cell_Å2": 108.6, "pure_host's_wall_energy_mJ_per_m2": 299, "bonds_and_charges": {"about": "An ion's neighbours are the counter-ions within 1.27 times the mean of its three shortest bonds.", "in_a_single_domain": {"Al": {"ions_by_number_of_neighbours": {"4": 110}, "shortest_mean_longest_bond_Å": [1.824, 1.895, 1.982], "least_and_most_Bader_charge": [2.5, 2.5]}, "N": {"least_and_most_Bader_charge": [-2.5, -2.19]}, "Mg": {"ions_by_number_of_neighbours": {"4": 5}, "shortest_mean_longest_bond_Å": [2.003, 2.036, 2.063], "least_and_most_Bader_charge": [1.69, 1.69]}, "Zr": {"ions_by_number_of_neighbours": {"4": 5}, "shortest_mean_longest_bond_Å": [1.99, 2.05, 2.083], "least_and_most_Bader_charge": [2.29, 2.31]}}, "within_2.9_Å_of_the_walls": {"Al": {"ions_by_number_of_neighbours": {"4": 59}, "shortest_mean_longest_bond_Å": [1.802, 1.888, 2.039], "least_and_most_Bader_charge": [2.5, 2.5]}, "N": {"least_and_most_Bader_charge": [-2.51, -2.19]}, "Mg": {"ions_by_number_of_neighbours": {"4": 2}, "shortest_mean_longest_bond_Å": [1.965, 2.03, 2.108], "least_and_most_Bader_charge": [1.69, 1.7]}, "Zr": {"ions_by_number_of_neighbours": {"4": 3}, "shortest_mean_longest_bond_Å": [1.987, 2.052, 2.112], "least_and_most_Bader_charge": [2.3, 2.32]}}}}, "gap_on_the_k-mesh,_which_misses_Γ,_in_a_single_domain_and_with_the_walls_eV": {"r²SCAN+rVV10": [3.95, 3.63], "HSE06": [4.84, 4.52]}, "structure_in_r²SCAN+rVV10": {"about": "The atoms within 2.9 Å of the plane where the domains were joined, in Å.", "cell": [[9.996, 0.0, 0.0], [0.0, 10.862, 0.0], [0.026, 2.751, 23.596]], "atoms": ["Al -0.319 4.437 -2.352", "Al 2.154 6.278 -2.364", "N 0.262 6.234 -2.329", "N 2.715 4.440 -2.372", "Al -0.285 9.881 -2.346", "Al 2.217 0.808 -2.388", "N 0.333 0.809 -2.385", "N 2.819 9.881 -2.374", "Zr 4.798 4.412 -2.343", "Al 7.272 6.288 -2.349", "N 5.402 6.303 -2.256", "N 7.738 4.438 -2.384", "Al 4.728 9.890 -2.392", "Al 7.231 0.822 -2.374", "N 5.315 0.847 -2.393", "N 7.822 9.880 -2.366", "Al -0.249 1.737 -0.838", "Al 2.156 3.509 -0.809", "N 0.260 3.546 -0.810", "N 2.785 1.755 -0.854", "Al -0.263 7.191 -0.795", "Al 2.233 8.943 -0.841", "N 0.317 8.959 -0.829", "N 2.791 7.157 -0.832", "Al 4.695 1.676 -0.848", "Al 7.312 3.486 -0.773", "N 5.360 3.412 -0.641", "N 7.874 1.770 -0.932", "Al 4.713 7.220 -0.805", "Al 7.234 8.933 -0.834", "N 5.298 8.959 -0.869", "N 7.840 7.169 -0.826", "Al 0.419 9.884 0.824", "Al 2.775 0.773 0.777", "N 0.056 0.842 0.788", "N 2.335 9.837 0.814", "Al 0.379 4.483 0.843", "Al 2.892 6.236 0.826", "N -0.153 6.262 0.842", "N 2.302 4.458 0.813", "Al 5.423 9.813 0.789", "Mg 7.945 0.771 0.814", "N 4.742 0.683 0.714", "N 7.298 9.778 0.811", "Al 5.467 4.537 0.876", "Al 7.919 6.271 0.844", "N 4.809 6.260 0.809", "N 7.376 4.467 0.852", "Al 0.435 7.163 2.389", "Al 2.919 8.958 2.352", "N -0.175 8.969 2.366", "N 2.342 7.164 2.365", "Al 0.462 1.739 2.362", "Al 2.870 3.598 2.376", "N -0.135 3.538 2.392", "N 2.430 1.740 2.394", "Al 5.427 7.168 2.351", "Al 7.910 8.943 2.329", "N 4.806 8.969 2.351", "N 7.276 7.206 2.284", "Zr 5.332 1.730 2.364", "Al 7.958 3.560 2.424", "N 4.763 3.698 2.387", "N 7.354 1.774 2.475"]}, "run_times": ["r²SCAN+rVV10 relaxation of the unit cell, with starts or steps proposed by the learned potential PET-MAD, and its Berry phases (4 atoms): 26 s on 8 vCPUs (AMD EPYC).", "r²SCAN+rVV10 relaxations and elastic bands of a clean wall in the DFT code, with starts or steps proposed by the learned potential PET-MAD (60 atoms): 322 s on 8 vCPUs (AMD EPYC).", "r²SCAN+rVV10 single points, with a search for lower electronic states (60 atoms): 61 s on 8 vCPUs (AMD EPYC).", "r²SCAN+rVV10 relaxations of the alloy's two single domains, in the DFT code, with starts or steps proposed by the learned potential PET-MAD (240 atoms): 1,347 s on 16 vCPUs (Intel Xeon).", "r²SCAN+rVV10 relaxations of the alloy with the wall at one place, in the DFT code, with starts or steps proposed by the learned potential PET-MAD, 5 runs (240 atoms): 197 to 305 s each on 16 vCPUs (AMD EPYC, Intel Xeon).", "r²SCAN+rVV10 elastic bands of one step of the wall, in the DFT code, with starts or steps proposed by the learned potential PET-MAD, 3 runs (240 atoms): 1,187 to 1,689 s each on 16 vCPUs (AMD EPYC, Intel Xeon).", "r²SCAN+rVV10 single points, with a search for lower electronic states (240 atoms): 1,070 s on 16 vCPUs (AMD EPYC).", "r²SCAN relaxation of the unit cell, with starts or steps proposed by the learned potential PET-MAD, and its Berry phases (4 atoms): 22 s on 8 vCPUs (AMD EPYC).", "r²SCAN single points, with a search for lower electronic states (240 atoms): 2,791 s on 16 vCPUs (Intel Xeon).", "PBEsol relaxation of the unit cell, with starts or steps proposed by the learned potential PET-MAD, and its Berry phases (4 atoms): 20 s on 8 vCPUs (AMD EPYC).", "PBEsol single points, with a search for lower electronic states (240 atoms): 687 s on 16 vCPUs (Intel Xeon).", "LDA relaxation of the unit cell, with starts or steps proposed by the learned potential PET-MAD, and its Berry phases (4 atoms): 17 s on 8 vCPUs (AMD EPYC).", "LDA single points, with a search for lower electronic states (240 atoms): 651 s on 16 vCPUs (AMD EPYC 9755).", "HSE06 relaxation of the unit cell, with starts or steps proposed by the learned potential PET-MAD (4 atoms): 19 s on 8 vCPUs (AMD EPYC).", "HSE06 single points, with a search for lower electronic states (240 atoms): 8,176 s on 16 vCPUs (Intel Xeon)."]}